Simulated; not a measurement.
{"film": "ZrAl3", "face": "D0₂₃-ZrAl₃(110)", "precursor": "ZrF4", "co_reactants": ["AlH3(N(CH3)3)"], "about": "A calculated cycle of thermal atomic layer deposition (ALD), in growth on one face of the film itself, so it says nothing of nucleation on another material. Its values are calculated, and use a measurement only where they say so. The precursor and the process may never have been tried, and volatility wasn't calculated. * marks an adsorbed species, (g) a gas and (s) a solid. Formulas show which atoms are joined, and no multiple bonds.", "caveat": "In rev-vdW-DF2's tests of this slab with Cl, CO and an adatom, a finer k-mesh than the energies' moved an energy of adsorption by up to 0.03 eV (1.9%), a wider cell (where the site was the same) by 0.01 eV (0.7%), and more held layers by 0.05 eV (3.6%), where the percentages are of those energies' mean size. The film is taken to be this form of the crystal, though it may grow in another, or be amorphous.", "series": ["Thermal ALD on D0₂₃-ZrAl₃(110) with AlH3(N(CH3)3), in which the metal's precursor changes", "Thermal ALD on D0₂₃-ZrAl₃(110) from ZrF4, in which the co-reactant changes", "Thermal ALD from ZrF4 and AlH3(N(CH3)3), in which the film or its face changes"], "conditions": "ZrF4 at 10 Pa for 2 s, then AlH3(N(CH3)3) at 100 Pa for 10 s, each followed by 5 s in vacuum. Single ZrF4 units are in equilibrium with larger molecules, which are taken to land as such units with no barrier.", "method": {"slab": "The slab was cut from the crystal at rev-vdW-DF2's lattice (a = 4.007, c = 17.296 Å), and is 8.6 Å thick, with its lowest 57% of atoms held and Al outermost. In rev-vdW-DF2 it had the lowest surface energy of 26 endings of 5 low-index faces that aren't polar, each in its smallest cell, at chemical potentials midway between those of the film's equilibria with its two neighbouring solids.", "dft": "Plane-wave PAW DFT in our DFT code. Each adsorbed fragment and each step was calculated alone on a slab about 11 to 14 Å wide. Learned potentials proposed poses and paths, and rev-vdW-DF2 gave the structures and the adsorbates' harmonic vibrations. r²SCAN+rVV10, optB88-vdW and RPBE are single points on those. optB88-vdW is close kin to rev-vdW-DF2, so their agreement shows little. RPBE has no dispersion, and can leave a molecule unbound on those structures, which acts as a false barrier to its landing, so its kinetics means little for bulky precursors.", "network": "The steps were listed by rule: the loss of each ligand, the scissions of small fragments, chosen transfers of H and of ligands, and the ways to volatile products. A step outside that list may be faster. A metal complex or silane that any of our cycles doses is taken only in the pose in which it lands, even where a step makes it on the face. Some have a form that is lower by 0.2 to about 2 eV, so such a step can be far too slow. A larger ligand breaks down only by the one or two routes that a rough search with the learned potential PET-MAD found easiest, and takes H in one order. That choice matters: for one Ru precursor, adding other cycles' carbon fragments cut the growth 7 to 600 times, and the precursor's own deposition thousands of times. The co-reactant by itself runs on all this cycle's steps, which depend on the precursor's ligands, so its own deposit, and whether growth counts as self-limited, can differ greatly between cycles on one face.", "rates": "Harmonic transition-state theory, on the adsorbates' own modes less a saddle's lowest, with those under 50 cm⁻¹ raised to that, and ideal gases with their full entropy. There's no tunnelling, and equivalent paths count once. Diffusion and a molecule's landing in its adsorbed state are assumed to have no barrier. An atom joins or leaves a solid, with no barrier, as a bare adatom. On a flat face a lone one usually lies well above the solid, so the last ligand may leave more easily at a real step or island. A metal atom can also do so with one of the face's O, as at a kink, and in a further run with one halogen. Either can give etching, which may or may not be real. Where DFT's layers of a compound film's own elements, or of Al or Zn, gather into islands, atoms also pass straight between those and the solids, which can speed etching as well as growth, though a step's values are a lone adatom's. Other atoms first have to leave theirs.", "simulation": "Our own mean-field rate equations, with 15 sites a nm² and nothing fitted to measurements, ran from the clean face for up to 100 cycles. Residues can go on building up for thousands, so even a growth that isn't marked as still changing may later fall, or stop. By-products never return, one with a metal, Si or B but no C or H leaves no faster than its vapour pressure in that functional allows (where it isn't also a reactant, and the calculated solids and 100 Pa of O2 can make it up; RPBE's is often many powers of ten above the others', and can give false etching), and the face keeps its structure. In a cycle, residues stay on top and block the face, and a solid that their chemical potentials favour is only noted. The precursor was also run by itself, on the steps that all its cycles on this face share, and once more with its metal's carbides, nitrides, oxides and phosphides free to grow and one atomic layer of the film within reach. Any carbon of its own can also become graphite, with no barrier, in a third such run, and in no other. In those three its own O, and its N except on a nitride, are crowded as its other fragments are. No other solid has a surface of its own, so the model can miss the growth of an oxide that ends a real window. The cycles ended sooner only where they repeated exactly, or were very slow to integrate. Any others are marked as still changing if their deposit varied by over 5% plus 0.005 atoms a nm² in the last 30, unless they swing. A swing's mean can depend on the time steps. The metal and each calculated compound of the film's two elements can grow, with no barrier to nucleation or to mixing, though a bare metal atom reaches a compound only through its pure solid, and one atomic layer of the earlier film can react in each cycle, or in the whole of a reactant's run by itself. Many windows rest on that depth. Bare foreign adatoms that are under 1e-20 a site name no solid, unless the face also holds islands of them, or bare carbon chains.", "crowding": "A fragment's binding weakens as in DFT's layers of it, or of one with the same two or more atoms other than H, and steeply beyond the densest, which a small cell can make too sharp for a large ligand. Any other, and NH3, is raised by the layer's spreading pressure times its van der Waals footprint, and if it's volatile by at most its binding. Any attraction in DFT's layers is left out, unless single atoms gather into islands. A gas with a calculated vapour pressure counts as volatile above 1e-4 Pa, a sharp switch that can itself start or stop the growth. Only this cycle's own layers lend their curves, so another cycle on this face may crowd the same fragment differently. A molecule that may lie on top of the layer takes almost no room, so one that evaporates slowly can pile up past a layer. A metal complex's saddle is raised as its reactants are, and any other by the mean of its two sides. There are no hydrogen bonds between unlike species, so NH3 and H2O are hindered too much. In 5678 of our rev-vdW-DF2 calculations of a fragment or a saddle in a layer of another, made after this rule was chosen, the mean rise was 0.52 eV, and 0.80 eV by this rule, whose mean error was 0.50 eV (77% of the rises' mean size). 40% of those layers were of O, CO, Cl or F, and 75% on pure metals. A full layer can jam, since a step's products need their whole size in it, which can give a false lack of growth. Growth can be very sensitive to those sizes: making one residue 7% smaller cut one cycle's a hundredfold, and giving fragments that differ only in H their own sizes, in place of one, moved some onsets by over 200 K, in several functionals alike. The model also assumes that H crowds only H, that bare metal atoms crowd only each other, that a co-reactant's own O, N, halogen, Si, B, Al or Zn species crowd only each other (but for O beside a halide or oxide precursor), and that all the rest crowd each other. In DFT's layers those groups do crowd each other. The assumption stands in for a real layer's defects and for reactions on top of it, so the groups' amounts can add up to more than a real face holds. One further run has a single group. Where a layer was calculated in two cells, and its lone fragment binds more strongly in the wider one than in the narrower, that gain is left out, as is any smaller repulsion. Once off its Al, the alane's amine is crowded with the precursor's residues, on its own layer's curve, but is raised by at most its binding."}, "checks_against_measurements": ["This model missed our pass mark against published processes (70% of each outcome right, and temperatures within 50 K, better than guessing their median and 75% in order). So did an earlier version, whose cases guided its changes. It ran at its own doses, on flat faces, and is fitted to no case, but wasn't built blind to any. Growth counted, self-limited or not, at any temperature that the paper tried, unless one foreign solid stayed favoured. The figures are rev-vdW-DF2's. Its new cases are too few for a pass. Of 6 processes that grew the metal, it grew it in 3, but all of those are just old cases with one more dose. In 6 that grew an oxide or a nitride, it grew no metal, but nothing else either. For 7 precursors, its temperatures of decomposition were a mean 219 K from the published ones (42% of the absolute temperature; +162 K with its sign), or 120 K (23%; +40 K) if their carbon can become graphite, against 85 K for guessing their median. Many of the published ones are only upper bounds, and one is disputed. On the old cases, which are no test of the changes, it grew the metal in 19 of the 24 that did (RPBE in 4, and rev-vdW-DF2 in 2 if every adsorbate crowds every other), and wrongly in 3 of the 11 that didn't. It was off by 78 K (16%; +58 K) in 18 lowest reported temperatures of growth, against 47 K for guessing, and by 267 K (50%; +255 K) in 8 of decomposition, or 126 K (24%; +37 K) with graphite, against 86 K. Temperatures outside 50 to 650 °C count as those ends, and without graphite 9 of the 15 precursors didn't decompose below 650 °C. Most of the processes that grew the metal burn the ligands of Ru, Rh or Ir, and none confirms the model's growth from a chloride, or of a silicide or an aluminide.", "The model also missed our pass mark on published processes for Co, Cu, Ni, Pt, W and four nitrides, with no silicide or aluminide among them. They were listed beforehand, but the model was then changed after runs on closely related cycles, and a few weren't calculated. In rev-vdW-DF2 it grew the metal in 13 of 15 that did (7 if every adsorbate crowds every other, and 4 in RPBE), though two of those were only a Cu precursor's own decomposition. The count stayed at 13 until more of nitrogen's steps were added, which made it 14, but that came after these results had been seen, so the gain is no test. It grew the metal in just 2 of 12 more that had been set aside as poorer tests. It grew a conducting nitride in 2 of 10 that did, and only from 450 °C. Of 28 that gave an oxide, another nitride or nothing, it wrongly grew the conductor in 11 (4 with that crowding), and nothing in 14. With O₂ or O₃ as the only co-reactant, all 12 processes of Co, Cu, Ni and W really gave oxides, but it gave the metal in 7. It was off by a mean 122 K (23% of the absolute temperature; +89 K with its sign) in 11 lowest reported temperatures of growth, most of all on the nitrides, against 79 K for guessing their median. In 11 temperatures of decomposition, many only bounds and none on Cu or Ni, it was off by 264 K (51%; +264 K), or 135 K (26%; +84 K) with graphite, against 66 K. Those figures count as 650 °C the 2 that didn't grow below that, and the 7 that didn't decompose (1 with graphite).", "Against the tabulated enthalpies of 26 whole reactions of 12 precursors (halides, carbonyls and RuO₄), for each molecule of precursor, the mean absolute error was 1.57 eV (47% of the mean size) in rev-vdW-DF2, 1.59 (47%) in r²SCAN+rVV10, 1.94 (57%) in optB88-vdW and 1.76 (52%) in RPBE. Every one was too far uphill in every method, so the methods' spread doesn't show this error. VASP repeated three of them in all but RPBE, and was a further 0.05 to 0.36 eV uphill (2% to 13% of the error). In rev-vdW-DF2, 93 differences between them of over 0.3 eV (5.1 on average) were 15% off, and 95% had the right sign. So rev-vdW-DF2 missed our pass mark (0.5 eV and 15%). For 3 that burn two precursors' ligands, the mean absolute error was 5.53 eV (8.9% of the mean size) in rev-vdW-DF2, 4.46 (7.1%) in r²SCAN+rVV10, 5.67 (9.1%) in optB88-vdW and 4.88 (7.8%) in RPBE. So rev-vdW-DF2 missed our pass mark (the same).", "Against 15 barriers of small molecules on Ru, Rh, Ir and NiAl, derived from measurements (three are those of functionals that match molecular beams, one of them RPBE), the mean absolute error was 0.41 eV (46% of the mean size) in rev-vdW-DF2, 0.50 (55%) in r²SCAN+rVV10, 0.35 (39%) in optB88-vdW and 0.16 (18%) in RPBE. On average rev-vdW-DF2 put the 7 from the gas 0.56 eV (77%) too low, the 5 splittings on the surface 0.29 eV (31%) too low and the 3 recombinations 0.28 eV (22%) too high. In rev-vdW-DF2, 29 differences between them of over 0.2 eV (0.87 on average) were 58% off, and 86% had the right sign. So rev-vdW-DF2 missed our pass mark (0.2 eV and 25%, with differences under 50% off and 85% right in sign). RPBE met it. Trends between faces are barely tested. No measured case had a halogen, a precursor or a large ligand, or was on Mo or a silicide.", "Against 9 binding energies of H, O and small molecules on Ru, Rh and Ir, derived from measurements, the mean absolute error was 0.33 eV (29% of the mean size) in rev-vdW-DF2, 0.49 (43%) in r²SCAN+rVV10, 0.33 (29%) in optB88-vdW and 0.29 (25%) in RPBE. In rev-vdW-DF2, all of them were too strong. RPBE's error is mostly that of NH₃ and two alkanes, which it binds too weakly or not at all. In rev-vdW-DF2, 7 differences between them of over 0.2 eV (0.61 on average) were 25% off, and 100% had the right sign. So rev-vdW-DF2 missed our pass mark (0.2 eV and 25%, with differences under 50% off and 85% right in sign). Trends between faces are barely tested. No measured case had a halogen, a precursor or a large ligand, or was on Mo or a compound."], "this_network": {"fragments": 65, "steps": {"with a saddle": 103, "with an estimated top": 1, "dropped, since a fragment of theirs falls apart by itself": 1}, "layers": 16}, "how_steps_are_given": "Each functional's list is the reaction energy and the barrier (electronic, in eV), and log10 of the rate constant per second at 200, 300 and 400 °C. All are for the bare face, and count from reactants that lie apart, so crowding changes them. A rate is the constant times each reactant's coverage, and a landing's is for one site at its dose's pressure. The bonds and the prefactor are rev-vdW-DF2's, and the prefactor goes with the electronic barrier at 300 °C. The lists of fastest steps rank only scissions, chosen transfers and desorption, and not additions or most other reverse steps, which may be faster.", "cycle": {"simulation": "rev-vdW-DF2's at 250 °C", "outcome": "the cycles deposit an excess of the co-reactant's metal, off the film's composition; the co-reactant by itself, from the clean face, goes on depositing its own metal", "its last cycle's balance for each Zr atom, to two figures, without traces but with side reactions, which an endless supply of gas can make huge": "1.2e+07 AlH3(N(CH3)3)(g) + ZrF4(g) → 0.99 ZrAl3(s) + 1.2e+07 Al(s) + 3.9 AlH2F(g) + 75 AlH3(g) + 1.2e+07 N(CH3)3(g) + 1.8e+07 H2(g)", "route": "One closed route along that cycle's net flows, for one unit of ZrAl3. Others run beside it, so its net reaction needn't be the balance.", "net": {"reaction": "7 AlH3(N(CH3)3)(g) + ZrF4(g) → ZrAl3(s) + 4 AlH2F(g) + 7 N(CH3)3(g) + 13/2 H2(g)", "electronic energy, and free energy at 200, 300 and 400 °C with each gas at 1 bar, in eV": {"rev-vdW-DF2": [2.78, -3.67, -4.89, -6.12], "r²SCAN+rVV10": [3.38, -3.07, -4.29, -5.51], "optB88-vdW": [3.62, -2.83, -4.05, -5.28], "RPBE": [1.44, -5.01, -6.23, -7.45]}, "agreement": "The functionals agree on the sign at 300 °C, where they differ by up to 2.18 eV, or 45% of its mean size."}, "doses": [{"dose": "ZrF4", "sum": "ZrF4(g) → ZrF4*", "steps": [{"step": "ZrF4(g) → ZrF4*", "rev-vdW-DF2": [-2.19, 0.0, 3.8, 3.8, 3.7], "r²SCAN+rVV10": [-2.58, 0.0, 3.5, 3.7, 3.7], "optB88-vdW": [-2.27, 0.0, 3.8, 3.8, 3.7], "RPBE": [-1.07, 0.0, 3.8, 3.8, 3.7]}]}, {"dose": "AlH3(N(CH3)3)", "sum": "7 AlH3(N(CH3)3)(g) + ZrF4* → ZrAl3(s) + 4 AlH2F(g) + 7 N(CH3)3(g) + 13/2 H2(g)", "steps": [{"step": "AlH3(N(CH3)3)(g) → AlH3(N(CH3)3)*", "times": "7", "rev-vdW-DF2": [-1.72, 0.0, 4.9, 4.9, 4.9], "r²SCAN+rVV10": [-1.93, 0.0, 4.9, 4.9, 4.9], "optB88-vdW": [-1.66, 0.0, 4.9, 4.9, 4.9], "RPBE": [-0.9, 0.0, 4.9, 4.9, 4.9]}, {"step": "AlH3(N(CH3)3)* → AlH2(N(CH3)3)* + H*", "times": "7", "note": "Its top isn't a converged saddle, but is held where a learned potential's was.", "rev-vdW-DF2": [-0.1, 0.07, 12.0, 12.1, 12.2], "r²SCAN+rVV10": [-0.12, 0.08, 11.9, 12.0, 12.1], "optB88-vdW": [-0.06, 0.08, 11.9, 12.0, 12.1], "RPBE": [-0.13, 0.06, 12.1, 12.2, 12.3], "log10_prefactor": 12.7}, {"step": "AlH2(N(CH3)3)* → AlH(N(CH3)3)* + H*", "times": "3", "rev-vdW-DF2": [0.16, 0.36, 10.0, 10.7, 11.1], "r²SCAN+rVV10": [0.2, 0.43, 9.2, 10.0, 10.5], "optB88-vdW": [0.18, 0.37, 9.9, 10.5, 11.0], "RPBE": [0.14, 0.36, 10.0, 10.7, 11.1], "bonds_at_the_saddle": "Al–H 3.24 Å", "log10_prefactor": 13.8}, {"step": "AlH2(N(CH3)3)* → AlH2* + N(CH3)3*", "times": "4", "rev-vdW-DF2": [0.06, 0.63, 6.7, 7.9, 8.7], "r²SCAN+rVV10": [0.12, 0.77, 5.3, 6.7, 7.7], "optB88-vdW": [0.05, 0.6, 7.1, 8.2, 9.0], "RPBE": [0.08, 0.53, 7.9, 8.9, 9.6], "bonds_at_the_saddle": "Al–N 3.02 Å", "log10_prefactor": 13.5}, {"step": "AlH(N(CH3)3)* → Al(N(CH3)3)* + H*", "times": "3", "rev-vdW-DF2": [0.05, 0.37, 9.1, 9.8, 10.3], "r²SCAN+rVV10": [-0.02, 0.41, 8.6, 9.4, 9.9], "optB88-vdW": [0.08, 0.36, 9.2, 9.9, 10.4], "RPBE": [-0.07, 0.34, 9.4, 10.1, 10.5], "bonds_at_the_saddle": "Al–H 2.85 Å", "log10_prefactor": 13.0}, {"step": "Al(N(CH3)3)* → Al* + N(CH3)3*", "times": "3", "rev-vdW-DF2": [-0.34, 0.4, 9.4, 10.1, 10.6], "r²SCAN+rVV10": [-0.28, 0.57, 7.6, 8.6, 9.3], "optB88-vdW": [-0.35, 0.36, 9.8, 10.4, 10.8], "RPBE": [-0.18, 0.33, 10.2, 10.7, 11.1], "bonds_at_the_saddle": "Al–N 3.15 Å", "log10_prefactor": 13.6}, {"step": "N(CH3)3* → N(CH3)3(g)", "times": "7", "rev-vdW-DF2": [1.15, 1.15, 5.4, 7.3, 8.6], "r²SCAN+rVV10": [1.26, 1.26, 4.3, 6.4, 7.8], "optB88-vdW": [1.2, 1.2, 4.9, 6.9, 8.2], "RPBE": [0.39, 0.39, 13.0, 13.1, 13.1], "log10_prefactor": 17.4}, {"step": "ZrF4* + AlH2* → AlH2F* + ZrF3*", "rev-vdW-DF2": [0.49, 0.76, 5.1, 6.5, 7.6], "r²SCAN+rVV10": [0.5, 0.84, 4.3, 5.9, 7.0], "optB88-vdW": [0.48, 0.76, 5.2, 6.6, 7.6], "RPBE": [0.29, 0.66, 6.3, 7.5, 8.4], "bonds_at_the_saddle": "Zr–F 2.77 Å, F–Al 2.17 Å", "log10_prefactor": 13.3}, {"step": "ZrF3* → ZrF2* + F*", "rev-vdW-DF2": [-0.03, 0.7, 5.7, 7.0, 8.0], "r²SCAN+rVV10": [0.0, 0.81, 4.6, 6.1, 7.2], "optB88-vdW": [0.0, 0.69, 5.8, 7.1, 8.0], "RPBE": [-0.06, 0.63, 6.5, 7.7, 8.5], "bonds_at_the_saddle": "Zr–F 3.90 Å", "log10_prefactor": 13.2}, {"step": "ZrF2* → ZrF* + F*", "rev-vdW-DF2": [0.15, 0.91, 3.3, 5.0, 6.2], "r²SCAN+rVV10": [0.18, 1.05, 1.9, 3.8, 5.2], "optB88-vdW": [0.15, 0.88, 3.7, 5.3, 6.4], "RPBE": [0.12, 0.82, 4.3, 5.8, 6.9], "bonds_at_the_saddle": "Zr–F 3.91 Å", "log10_prefactor": 13.0}, {"step": "ZrF* → Zr* + F*", "rev-vdW-DF2": [0.7, 1.42, -2.9, -0.3, 1.6], "r²SCAN+rVV10": [0.66, 1.47, -3.5, -0.7, 1.2], "optB88-vdW": [0.7, 1.38, -2.5, 0.0, 1.8], "RPBE": [0.84, 1.51, -3.9, -1.1, 0.9], "bonds_at_the_saddle": "Zr–F 4.03 Å", "log10_prefactor": 12.2}, {"step": "AlH2* + F* → AlH2F*", "times": "3", "rev-vdW-DF2": [-0.23, 0.28, 9.7, 10.2, 10.6], "r²SCAN+rVV10": [-0.26, 0.34, 9.0, 9.7, 10.1], "optB88-vdW": [-0.27, 0.25, 10.0, 10.5, 10.8], "RPBE": [-0.23, 0.24, 10.1, 10.6, 10.9], "bonds_at_the_saddle": "Al–F 3.18 Å", "log10_prefactor": 12.7}, {"step": "AlH2F* → AlH2F(g)", "times": "4", "rev-vdW-DF2": [2.04, 2.04, -4.0, -0.3, 2.2], "r²SCAN+rVV10": [2.32, 2.32, -6.9, -2.8, 0.1], "optB88-vdW": [2.0, 2.0, -3.5, 0.0, 2.5], "RPBE": [1.61, 1.61, 0.7, 3.5, 5.4], "log10_prefactor": 17.6}, {"step": "2 H* → H2*", "times": "13/2", "note": "Its top is the highest of several saddles.", "rev-vdW-DF2": [0.5, 1.0, 2.9, 4.7, 6.0], "r²SCAN+rVV10": [0.6, 1.1, 1.8, 3.8, 5.2], "optB88-vdW": [0.48, 1.07, 2.1, 4.1, 5.5], "RPBE": [0.38, 1.03, 2.6, 4.5, 5.8], "bonds_at_the_saddle": "H–H 1.08 Å", "log10_prefactor": 13.5}, {"step": "H2* → H2(g)", "times": "13/2", "rev-vdW-DF2": [0.06, 0.06, 11.4, 11.4, 11.3], "r²SCAN+rVV10": [0.05, 0.05, 11.5, 11.4, 11.4], "optB88-vdW": [0.07, 0.07, 11.3, 11.3, 11.2], "RPBE": [-0.01, 0.0, 12.1, 11.9, 11.8], "log10_prefactor": 11.9}, {"step": "Zr* → Zr(s)", "reaction_energy_eV": {"rev-vdW-DF2": -0.55, "r²SCAN+rVV10": -0.43, "optB88-vdW": -0.56, "RPBE": -0.34}}, {"step": "1/3 Zr(s) + Al* → 1/3 ZrAl3(s)", "times": "3", "reaction_energy_eV": {"rev-vdW-DF2": -0.68, "r²SCAN+rVV10": -0.76, "optB88-vdW": -0.66, "RPBE": -0.64}}]}]}, "competing_reactions": {"fastest_steps_of_each_reactant_and_ligand": {"ZrF4*": [{"step": "ZrF4* + AlH2* → AlH2F* + ZrF3*", "values": "as above"}, {"step": "ZrF4* → ZrF3* + F*", "rev-vdW-DF2": [0.73, 1.06, 2.7, 4.7, 6.1], "r²SCAN+rVV10": [0.76, 1.22, 1.0, 3.3, 4.9], "optB88-vdW": [0.75, 1.09, 2.4, 4.4, 5.8], "RPBE": [0.52, 0.83, 5.1, 6.7, 7.8], "bonds_at_the_saddle": "Zr–F 3.35 Å", "log10_prefactor": 14.0}, {"step": "ZrF4* + AlH3* → AlH3F* + ZrF3*", "rev-vdW-DF2": [0.94, 1.28, 0.0, 2.4, 4.1], "r²SCAN+rVV10": [1.03, 1.39, -1.2, 1.4, 3.2], "optB88-vdW": [0.96, 1.31, -0.3, 2.1, 3.8], "RPBE": [0.82, 1.25, 0.3, 2.6, 4.2], "bonds_at_the_saddle": "Zr–F 2.68 Å, F–Al 2.23 Å", "log10_prefactor": 13.6}, {"step": "ZrF4* → ZrF4(g)", "rev-vdW-DF2": [2.19, 2.19, -4.8, -0.9, 1.8], "r²SCAN+rVV10": [2.58, 2.58, -9.0, -4.4, -1.2], "optB88-vdW": [2.27, 2.27, -5.7, -1.7, 1.1], "RPBE": [1.07, 1.07, 7.1, 8.9, 10.2], "log10_prefactor": 18.3}], "AlH3(N(CH3)3)*": [{"step": "AlH3(N(CH3)3)* → AlH2(N(CH3)3)* + H*", "values": "as above"}, {"step": "AlH3(N(CH3)3)* → AlH3* + N(CH3)3*", "rev-vdW-DF2": [-0.21, 0.71, 6.0, 7.2, 8.1], "r²SCAN+rVV10": [-0.21, 0.83, 4.6, 6.1, 7.1], "optB88-vdW": [-0.23, 0.71, 6.0, 7.2, 8.1], "RPBE": [-0.22, 0.58, 7.3, 8.3, 9.0], "bonds_at_the_saddle": "Al–N 3.17 Å", "log10_prefactor": 13.4}, {"step": "AlH3(N(CH3)3)* → AlH3(N(CH3)3)(g)", "rev-vdW-DF2": [1.72, 1.72, -0.4, 2.8, 4.9], "r²SCAN+rVV10": [1.93, 1.93, -2.5, 1.0, 3.4], "optB88-vdW": [1.66, 1.66, 0.4, 3.4, 5.4], "RPBE": [0.9, 0.9, 8.4, 10.0, 11.0], "log10_prefactor": 17.9}], "N(CH3)3*": [{"step": "N(CH3)3* → N(CH3)3(g)", "values": "as above"}, {"step": "N(CH3)3* → CH3N(CH2)CH3* + H*", "rev-vdW-DF2": [-0.19, 1.46, -1.1, 1.3, 3.0], "r²SCAN+rVV10": [-0.2, 1.53, -1.9, 0.6, 2.4], "optB88-vdW": [-0.21, 1.51, -1.6, 0.9, 2.7], "RPBE": [-0.05, 1.56, -2.2, 0.4, 2.3], "bonds_at_the_saddle": "C–H 1.52 Å", "log10_prefactor": 14.1}]}, "the_precursor_alone": {"about": "One dose and purge of the precursor on the clean face at 400 °C, in rev-vdW-DF2's simulation.", "gases_given_off_less_taken_up_per_nm2": {"AlF(g)": 2.2, "ZrF4(g)": -0.69, "AlF3(g)": 0.093}, "left_on_each_nm2": {"F*": 0.26}, "one_of_its_routes": "6 ZrAl3(s) + ZrF4(g) → 7 ZrAl2(s) + 4 AlF(g)", "steps": [{"step": "ZrF4(g) → ZrF4*", "values": "as above"}, {"step": "ZrF4* → ZrF3* + F*", "values": "as above"}, {"step": "ZrF3* → ZrF2* + F*", "values": "as above"}, {"step": "ZrF2* → ZrF* + F*", "values": "as above"}, {"step": "ZrF* → Zr* + F*", "values": "as above"}, {"step": "Zr* → Zr(s)", "values": "as above"}, {"step": "ZrAl3(s) → ZrAl2(s) + Al*", "times": "6", "reaction_energy_eV": {"rev-vdW-DF2": 0.38, "r²SCAN+rVV10": 0.33, "optB88-vdW": 0.37, "RPBE": 0.32}}, {"step": "1/2 Zr(s) + Al* → 1/2 ZrAl2(s)", "times": "2", "reaction_energy_eV": {"rev-vdW-DF2": -0.83, "r²SCAN+rVV10": -0.98, "optB88-vdW": -0.8, "RPBE": -0.8}}, {"step": "Al* + F* → AlF*", "times": "4", "rev-vdW-DF2": [0.29, 0.55, 7.1, 8.1, 8.8], "r²SCAN+rVV10": [0.26, 0.7, 5.6, 6.8, 7.8], "optB88-vdW": [0.28, 0.52, 7.5, 8.4, 9.1], "RPBE": [0.17, 0.51, 7.6, 8.5, 9.2], "bonds_at_the_saddle": "Al–F 2.50 Å", "log10_prefactor": 13.0}, {"step": "AlF* → AlF(g)", "times": "4", "rev-vdW-DF2": [1.65, 1.65, -1.4, 1.5, 3.5], "r²SCAN+rVV10": [2.15, 2.15, -6.7, -2.9, -0.2], "optB88-vdW": [1.55, 1.55, -0.3, 2.4, 4.3], "RPBE": [1.51, 1.51, 0.1, 2.8, 4.6], "log10_prefactor": 16.0}]}, "by_thermodynamics": {"about": "Each reactant's most favourable overall reaction by itself or with the film, whatever its rate, among the calculated solids and this network's gases, by rev-vdW-DF2's free energy at 300 °C.", "ZrF4": {"reaction": "10/3 ZrAl3(s) + ZrF4(g) → 13/3 ZrAl2(s) + 4/3 AlF3(s)", "electronic energy, and free energy at 200, 300 and 400 °C with each gas at 1 bar, in eV": {"rev-vdW-DF2": [-2.76, -1.52, -1.28, -1.04], "r²SCAN+rVV10": [-3.92, -2.67, -2.43, -2.2], "optB88-vdW": [-3.13, -1.89, -1.65, -1.41], "RPBE": [-1.26, -0.02, 0.22, 0.46]}, "agreement": "The functionals disagree on the sign at 300 °C, where they differ by up to 2.65 eV, or 190% of its mean size."}, "AlH3(N(CH3)3)": {"reaction": "12/13 ZrAl3(s) + AlH3(N(CH3)3)(g) → 9/13 Al4C3(s) + AlN(s) + 12/13 ZrC(s) + 6 H2(g)", "electronic energy, and free energy at 200, 300 and 400 °C with each gas at 1 bar, in eV": {"rev-vdW-DF2": [-2.7, -6.27, -6.79, -7.33], "r²SCAN+rVV10": [-2.85, -6.42, -6.94, -7.49], "optB88-vdW": [-3.21, -6.78, -7.3, -7.84], "RPBE": [-1.3, -4.87, -5.4, -5.94]}, "agreement": "The functionals agree on the sign at 300 °C, where they differ by up to 1.90 eV, or 29% of its mean size."}}, "decomposition_in_the_gas": {"method": "Single points in Gaussian bases in our DFT code, on PBE0-D3(BJ) structures, for the single steps that a search with the learned potential OrbMol-v2 found likeliest. Saddles have transition-state theory's rates, and bonds that break without one a ceiling, from rejoining at every collision. The rates are for 10 Pa of the vapour in 100 Pa of N2, and are forward ones alone, so less is lost where the products rejoin. Surfaces, chains and routes of several steps aren't counted, and can be far faster. Against 5 measured rates of silanes' and aluminium alkyls' eliminations at high pressure, the rates were off by a mean factor of 18.1 in ωB97M-V, 19.8 in PBE0-D3(BJ) and 86.0 in r²SCAN-D4. As free-energy barriers, in ωB97M-V, 8 differences between them of over 0.2 eV (0.68 on average) were 29% off, and 100% had the right sign. So ωB97M-V missed our pass mark (tenfold, with differences under 50% off and 85% right in sign). No transition metal's rate was checked, nor the slowing at low pressure. These rates aren't in the simulation.", "ZrF4": {"fastest_at_400_°C": "ZrF4 → ZrF3 + F", "log10 of a ceiling on the calculated channels' forward rate per second at 200, 300 and 400 °C": {"ωB97M-V": [-54.4, -41.9, -33.3], "PBE0-D3(BJ)": [-52.9, -40.7, -32.3], "r²SCAN-D4": [-54.2, -41.8, -33.2], "ωB97M(2)": [-54.0, -41.6, -33.0], "CCSD(T)": [-54.4, -41.8, -33.2]}, "notes_on_the_results": {"doubts": ["The splitting of Zr2F8 isn't counted as decomposition. In ωB97M-V, 6.75% of the formula units in 10 Pa are single ZrF4 at 100 °C, and 100% at 400 °C. The total lacks their reactions with each other, and the oligomers' own channels."]}}, "AlH3(N(CH3)3)": {"fastest_at_400_°C": "AlH3(N(CH3)3) → AlH3 + N(CH3)3", "log10 of a ceiling on the calculated channels' forward rate per second at 200, 300 and 400 °C": {"ωB97M-V": [2.3, 4.2, 5.3], "PBE0-D3(BJ)": [2.3, 4.2, 5.3], "r²SCAN-D4": [2.0, 4.1, 5.2], "ωB97M(2)": [2.2, 4.2, 5.3], "CCSD(T)": [2.1, 4.1, 5.3]}}}}, "simulated_growth": {"about": "Simulated every 25 °C. Growth is the metal's atoms a nm² in the last cycle, and counts from 0.15. It's unlimited, as in chemical vapour deposition, if it's over 30 or if a dose of the precursor by itself still deposits over a quarter as much after 200 to 1,900 s of it, on the shared steps, which lack any traps or routes that this cycle's add. That deposit may then still be changing, by tenfold or more. What one reactant deposits otherwise is named at about that share, and etching is a net loss of the metal. Such rates assume an endless supply of gas. Self-limited growth needn't be saturated, since the cycle may clear the residues that stop a reactant by itself. A window is where growth is self-limited, the metal's share of the deposit is within 9 at.% of the film's, the precursor doesn't go on depositing with its residues, and no foreign solid is named. One is named only if it's favoured at the end of every dose (in unlimited growth, of the precursor's), among the elements and the incomplete set of compounds, nearly all binary, that were calculated. The face also has to hold over one atom a nm² of each of its foreign elements, even if only in whole ligands, so a solid may be favoured within a window too. Of several, the one that gains most for each of its atoms is named, though another may be more stable. All four functionals put every checked deposition from a halide, a carbonyl or RuO4 too far uphill, by about half of its enthalpy's mean size, so a lack of growth, or etching, may be false even where they agree.", "doubt": "No calculated solid limits how fast AlH3 and AlH2F can leave, so that volatility is assumed. AlF or AlF3 or ZrF3 leaves as fast as its vapour pressure in the model allows at 275 to 425 °C in rev-vdW-DF2; 425 to 600 °C in r²SCAN+rVV10; 275 to 375 and 450 to 475 °C in optB88-vdW. That rate is an upper bound, and the pressure can be several powers of ten off, so any etching, onset or end of growth there is unsure. In rev-vdW-DF2 ZrF4's dose is over 10,000 times its vapour pressure at 50 to 225 °C, so it would probably just condense there. The model doesn't let it, so any growth there may be false. In rev-vdW-DF2 at 375 to 400 °C a dose converts or removes nearly all of the main solid in the one layer within reach, so with a deeper reach it might go on.", "rev-vdW-DF2": {"outcomes": {"50 °C": "the cycles deposit an excess of the co-reactant's metal; the co-reactant by itself, from the clean face, goes on depositing its own metal", "75 to 150 °C": "the cycles deposit an excess of the co-reactant's metal, with solid AlF3 favoured; the co-reactant by itself, from the clean face, goes on depositing its own metal", "175 to 225 °C": "the cycles deposit an excess of the co-reactant's metal; the co-reactant by itself, from the clean face, goes on depositing its own metal", "250 to 350 °C": "the cycles deposit an excess of the co-reactant's metal, off the film's composition; the co-reactant by itself, from the clean face, goes on depositing its own metal", "375 to 650 °C": "the cycles deposit an excess of the co-reactant's metal, off the film's composition; a dose converts or removes nearly all of the main solid within reach, so the amounts may depend on that assumed depth; the co-reactant by itself, from the clean face, goes on depositing its own metal"}, "°C": [100, 150, 200, 250, 300, 350, 400], "Zr in a cycle": [0, 0, 0.021, 0.44, 0.78, 2.1, 4.2], "Al in a cycle": [11000, 160000, 1200000, 5200000, 11000000, 11000000, 11000000], "Zr from the precursor alone": [0, 0, 0, 0, 0, 0, 0], "atoms from AlH3(N(CH3)3) alone, in one dose after a long exposure of the clean face": [12000, 170000, 1200000, 5200000, 11000000, 11000000, 11000000]}, "r²SCAN+rVV10": {"outcomes": {"50 °C": "the cycles deposit an excess of the co-reactant's metal; the co-reactant by itself, from the clean face, goes on depositing its own metal", "75 to 275 °C": "the cycles deposit an excess of the co-reactant's metal, with solid AlF3 favoured; the co-reactant by itself, from the clean face, goes on depositing its own metal", "300 to 350 °C": "the cycles deposit an excess of the co-reactant's metal, off the film's composition, with solid AlF3 favoured; the co-reactant by itself, from the clean face, goes on depositing its own metal", "375 to 425 °C": "the cycles deposit an excess of the co-reactant's metal, off the film's composition; the co-reactant by itself, from the clean face, goes on depositing its own metal", "450 to 650 °C": "the cycles deposit an excess of the co-reactant's metal, off the film's composition; a dose converts or removes nearly all of the main solid within reach, so the amounts may depend on that assumed depth; the co-reactant by itself, from the clean face, goes on depositing its own metal"}, "°C": [100, 150, 200, 250, 300, 350, 400], "Zr in a cycle": [0, 0, 0, 0.019, 0.45, 2.4, 2.8], "Al in a cycle": [470, 12000, 140000, 900000, 4000000, 10000000, 11000000], "Zr from the precursor alone": [0, 0, 0, 0, 0, 0, 0], "atoms from AlH3(N(CH3)3) alone, in one dose after a long exposure of the clean face": [490, 13000, 150000, 1000000, 4200000, 10000000, 11000000]}, "optB88-vdW": {"outcomes": {"50 to 175 °C": "the cycles deposit an excess of the co-reactant's metal, with solid AlF3 favoured; the co-reactant by itself, from the clean face, goes on depositing its own metal", "200 °C": "the cycles deposit an excess of the co-reactant's metal; the co-reactant by itself, from the clean face, goes on depositing its own metal", "225 to 325 °C": "the cycles deposit an excess of the co-reactant's metal, off the film's composition; the co-reactant by itself, from the clean face, goes on depositing its own metal", "350 to 650 °C": "the cycles deposit an excess of the co-reactant's metal, off the film's composition; a dose converts or removes nearly all of the main solid within reach, so the amounts may depend on that assumed depth; the co-reactant by itself, from the clean face, goes on depositing its own metal"}, "°C": [100, 150, 200, 250, 300, 350, 400], "Zr in a cycle": [0, 0, 0.081, 1.5, 2.2, 3.7, 4.8], "Al in a cycle": [530, 9900, 99000, 640000, 3000000, 7700000, 11000000], "Zr from the precursor alone": [0, 0, 0, 0, 0, 0, 0], "atoms from AlH3(N(CH3)3) alone, in one dose after a long exposure of the clean face": [570, 10000, 100000, 640000, 3000000, 7700000, 11000000]}, "RPBE": {"outcomes": {"50 to 250 °C": "the cycles deposit an excess of the co-reactant's metal; the co-reactant by itself, from the clean face, goes on depositing its own metal", "275 to 300 °C": "the cycles deposit an excess of the co-reactant's metal, off the film's composition; the co-reactant by itself, from the clean face, goes on depositing its own metal", "325 to 600 °C": "the cycles deposit an excess of the co-reactant's metal, off the film's composition; a dose converts or removes nearly all of the main solid within reach, so the amounts may depend on that assumed depth; the co-reactant by itself, from the clean face, goes on depositing its own metal", "625 to 650 °C": "the cycles deposit an excess of the co-reactant's metal; a dose converts or removes nearly all of the main solid within reach, so the amounts may depend on that assumed depth; the co-reactant by itself, from the clean face, goes on depositing its own metal"}, "°C": [100, 150, 200, 250, 300, 350, 400], "Zr in a cycle": [0, 0, 0, 0.11, 1.8, 4.3, 4.6], "Al in a cycle": [300, 5400, 50000, 300000, 1200000, 3200000, 5900000], "Zr from the precursor alone": [0, 0, 0, 0, 0, 0, -0.0086], "atoms from AlH3(N(CH3)3) alone, in one dose after a long exposure of the clean face": [300, 5400, 50000, 300000, 1200000, 3200000, 5900000]}, "rev-vdW-DF2, if every adsorbate crowds every other": {"50 to 300 °C": "the cycles deposit an excess of the co-reactant's metal; the co-reactant by itself, from the clean face, goes on depositing its own metal", "325 to 350 °C": "the cycles deposit an excess of the co-reactant's metal, off the film's composition; the co-reactant by itself, from the clean face, goes on depositing its own metal", "375 to 650 °C": "the cycles deposit an excess of the co-reactant's metal, off the film's composition; a dose converts or removes nearly all of the main solid within reach, so the amounts may depend on that assumed depth; the co-reactant by itself, from the clean face, goes on depositing its own metal"}, "rev-vdW-DF2, if a metal atom can join or leave the film with one halogen, as at a kink": {"50 °C": "the cycles deposit an excess of the co-reactant's metal; the co-reactant by itself, from the clean face, goes on depositing its own metal", "75 to 100 °C": "the cycles deposit an excess of the co-reactant's metal, with solid AlF3 favoured; the co-reactant by itself, from the clean face, goes on depositing its own metal", "125 to 225 °C": "the cycles deposit an excess of the co-reactant's metal, off the film's composition, with solid AlF3 favoured; the co-reactant by itself, from the clean face, goes on depositing its own metal", "250 to 650 °C": "the cycles deposit an excess of the co-reactant's metal, off the film's composition; a dose converts or removes nearly all of the main solid within reach, so the amounts may depend on that assumed depth; the co-reactant by itself, from the clean face, goes on depositing its own metal"}}, "one_simulated_cycle": {"about": "Cycle 19 of rev-vdW-DF2's simulation at 250 °C, on each nm². Only the largest amounts are given.", "doses": [{"dose": "ZrF4", "gases_given_off_less_taken_up": {"ZrF4(g)": -0.63, "AlF(g)": 0.0061}, "left_after_its_purge": {"Al*": 10, "ZrF4*": 1.9, "ZrF*": 0.55, "ZrF2*": 0.098}, "change_in_solids": {"Al(s)": -0.51, "ZrAl3(s)": 0.18}}, {"dose": "AlH3(N(CH3)3)", "gases_given_off_less_taken_up": {"H2(g)": 7800000, "AlH3(N(CH3)3)(g)": -5200000, "N(CH3)3(g)": 5200000, "AlH3(g)": 33, "AlH2F(g)": 1.7, "ZrF4(g)": 0.19, "AlHF2(g)": 0.011}, "left_after_its_purge": {"Al*": 10, "ZrF4*": 1.2, "ZrF*": 0.79, "ZrF2*": 0.1}, "change_in_solids": {"Al(s)": 5200000, "ZrAl3(s)": 0.25}}]}, "simulated_window_up_to_400_°C": {"rev-vdW-DF2": "none", "r²SCAN+rVV10": "none", "optB88-vdW": "none", "RPBE": "none", "agreement": "No functional has one.", "rev-vdW-DF2, if every adsorbate crowds every other": "none", "rev-vdW-DF2, if a metal atom can join or leave the film with one halogen, as at a kink": "none"}}